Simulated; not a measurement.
{"formula": "Ca3Y5Se8", "space_group": "R-3m", "property": "relaxed structure and formation energy", "method": {"name": "r²SCAN", "program": "dft", "known_error": "On compounds other than oxides and halides in our tests, it missed measured formation enthalpies by 0.06 eV per atom and volumes by 1.6% on average. Its competing phases and elements may have used any of our builds. Put on one zero, their energies agreed within 0.13 meV per atom in nine of ten, but about one magnetic run in fifty ended in another state."}, "notes": ["A learned potential took the relaxation's first steps, and DFT finished it. No distortion of lower symmetry was looked for, except any that an order of spins or orbitals brings, so the crystal may be unstable against one.", "The hull is built from a list of measured and predicted phases of these elements, in the same method. Most of those were relaxed by a learned potential and then loosely by DFT, which in a few left the potential's cell as it was.", "In our tests the cohesive energies of 22 transition metals missed by 0.4 eV per atom on average, and a compound carries its elements' errors in proportion.", "The states at the Fermi level are averaged over about 0.1 eV.", "A label such as Y1 counts that element's sites, in the structure's order.", "The formation energy is relative to fcc Ca, hcp Y (ferromagnetic in r²SCAN, unlike the real metal; the moments lower that metal by about 40 meV per Y atom) and trigonal Se.", "Our list of phases has no other structure of this formula, so none was compared."], "structure": {"cell": {"a": 8.192, "c": 20.218}, "sites": [["Ca", "9d", 0.5, 0, 0.5], ["Y", "3a", 0, 0, 0], ["Y", "3b", 0, 0, 0.5], ["Y", "9e", 0.5, 0, 0], ["Se", "6c", 0, 0, 0.2512], ["Se", "18h", 0.1662, 0.8338, 0.5838]], "relaxed_in": "r²SCAN", "before_relaxation": {"source": "a calculated one from the Alexandria database", "space_group": "R-3m", "cell": {"a": 8.22, "c": 20.316}, "sites": [["Ca", "9d", 0.5, 0, 0.5], ["Y", "3a", 0, 0, 0], ["Y", "3b", 0, 0, 0.5], ["Y", "9e", 0.5, 0, 0], ["Se", "6c", 0, 0, 0.2512], ["Se", "18h", 0.1663, 0.8337, 0.5838]]}}, "values": {"formation_energy_eV_per_atom": -2.113, "energy_above_hull_meV_per_atom": 17, "cohesive_energy_eV_per_atom": 5.06, "band_gap_eV": 0.0, "states_at_fermi_level_per_eV_per_atom": 0.33, "unenhanced_sommerfeld_coefficient_mJ_per_K2_per_mol_of_atoms": 0.77, "density_g_per_cm3": 5.07, "volume_Å3_per_atom": 24.48, "magnetic_order": "none", "dimensions_of_bonding": 3, "is_polar": false, "nearest_neighbours_Å": {"Y–Se": 2.89, "Ca–Se": 2.91}, "neighbours": {"Ca": "6 Se (4 at 2.91 and 2 at 2.92 Å) [CaSe₆ octahedron]", "Y1": "6 Se at 2.90 Å [YSe₆ octahedron]", "Y2": "6 Se at 2.90 Å [YSe₆ octahedron]", "Y3": "6 Se (2 at 2.89 and 4 at 2.90 Å) [YSe₆ octahedron]", "Se1": "3 Y at 2.89 Å and 3 Ca at 2.92 Å", "Se2": "4 Y at 2.90 Å and 2 Ca at 2.91 Å"}, "lowest_mixture_of_other_formulas": [{"formula": "CaY2Se3", "space_group": "P-3m1", "share_of_atoms": 0.938, "formation_energy_eV_per_atom": -2.117, "structure_is_from": "OQMD"}, {"formula": "CaSe", "space_group": "Fm-3m", "share_of_atoms": 0.062, "formation_energy_eV_per_atom": -2.324, "structure_is_from": "the Materials Project"}], "energy_above_that_mixture_meV_per_atom": 17}, "notes_on_the_results": {"notes": ["Through its 6 Se, Ca shares edges with 4 Ca and 8 Y, and corners with 6 Y. Through their 6 Se, Y1 and Y2 each share edges with 6 Ca and 6 Y, and corners with 6 Y (Y–Se–Y 180°). Through its 6 Se, Y3 shares edges with 4 Ca and 8 Y, and corners with 6 Ca.", "No lower state came from starting with parallel or opposed spins."]}, "run_times": {"relaxation_and_ground_state": ["The learned potential PET-MAD, first guess at the structure, which DFT may not use (16 atoms): 10 s on 4 vCPUs (AMD EPYC).", "r²SCAN single point, 3 runs (16 atoms): from 15 s (108 k-points, light settings) to 23 s (3×3×3 k-mesh, spin-polarised) on 4 vCPUs (AMD EPYC), summing to 55 s.", "r²SCAN single point, 9 runs: from 8 s (16 atoms, 108 k-points, spin-polarised, light settings) to 63 s (32 atoms, 54 k-points, spin-polarised, light settings) on 16 vCPUs (AMD EPYC), summing to 3.0 min.", "r²SCAN relaxation (16 atoms, 5×5×5 k-mesh, 4 steps): 13 s on 16 vCPUs (AMD EPYC).", "r²SCAN single point with band energies (16 atoms, 5×5×5 k-mesh, bands at 65 k-points): 18 s on 16 vCPUs (AMD EPYC).", "Together these used 60 vCPU-minutes."]}}